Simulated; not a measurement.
{"material": "amorphous Si₈₉Al₁₁ oxynitride with 85% N", "family": "silicate glasses and oxynitrides", "design": {"base": "Si", "second": "Al", "second_percent": 11, "third": null, "third_percent": 0, "fourth": null, "fourth_percent": 0, "nitrogen": 85}, "nominal_atomic_percent": {"Al": 4.65, "N": 49.06, "O": 8.66, "Si": 37.63}, "method": "One cell of this glass, which learned potentials quenched from the melt and DFT then relaxed. One cell's values scatter about the glass's. Springs kept the hot anions from pairing. So fast a quench leaves more disorder than a real glass has, and the composition may really crystallise or unmix. VASP then calculated the cells in r²SCAN+rVV10 at one k-point, without spin. A cell counts as relaxed if no force is over 0.15 eV/Å. A learned potential proposes how the ions follow a strain or a field, and directions in which it slides are pinned. That can leave one cell's modulus a fifth too high. The moduli are Voigt's averages, an upper bound. Neighbours are counted within 1.32 times the cation's usual distance to its three nearest anions, and their means are over the cations. The mean bond length averages each kind of bond's median. The formation energy is from the elements' crystals and molecules, whose runs had their own cutoff and k-meshes, with no correction. The electrons' responses are plain r²SCAN's. The spectrum is of independent electrons on a finer mesh, with the empty bands raised by HSE06's shift. Tauc's line is fitted where α is 30,000 to 200,000 per cm, and no gap is given where it ends well below the cells' lowest transitions. The index is at 633 nm, from ε∞ in a finite field, with that spectrum's dispersion.", "check_against_measurements": {"summary": "Against measurements on dense films and bulk glasses of oxides and oxynitrides, this method's mean error, and its root-mean-square error in a change, were: density 1% low and 5% (45 cases); Young's modulus 18% low and 21% (29 cases); index 1% high and 3% (34 cases); dielectric constant κ 3% low and 37% (76 cases); Tauc gap 13% low and 23% (31 cases, and 1 with no value). Over amorphous materials of all sorts, they were 1% high and 2% for 50 bond lengths, and 1% high and 13% for 53 coordination numbers. No formation energy or thermal conductivity was compared.", "properties": {"density": {"bar": "met", "least_change_taken_as_resolved": "12%"}, "Young's modulus": {"bar": "missed, with an error in a change of 21% (23% among films), against a bar of 11% and 64% for predicting no change", "least_change_taken_as_resolved": "26%"}, "refractive index": {"bar": "missed, with an error in a change of 4.1% among films, against a bar of 3.5% and 19% for predicting no change", "least_change_taken_as_resolved": "7%"}, "dielectric constant κ": {"bar": "missed, with an error in a change of 37% (45% among films), against a bar of 15% and 90% for predicting no change", "least_change_taken_as_resolved": "45%"}, "Tauc gap": {"bar": "missed, with an error in a change of 23%, against a bar of 9% and 39% for predicting no change", "least_change_taken_as_resolved": "26%"}, "mean bond length": {"bar": "missed, with an error in a change of 2.7% among films, against a bar of 2% and 22% for predicting no change", "least_change_taken_as_resolved": "4%"}, "mean coordination number": {"bar": "missed, with an error in a change of 13% (15% among films), against a bar of 10% and 69% for predicting no change", "least_change_taken_as_resolved": "17%"}}}, "atoms_in_the_cell": {"Al": 5, "N": 51, "O": 9, "Si": 39}, "density_g_per_cm3": 3.005, "youngs_modulus_gpa": 229.674, "mean_coordination": 4.0, "mean_bond_length_angstrom": 1.743, "formation_energy_ev_per_atom": -1.316, "static_dielectric_constant": 8.454, "refractive_index": 1.991, "tauc_gap_ev": 4.539, "bulk_modulus_gpa": 153.51, "shear_modulus_gpa": 91.823, "electronic_dielectric_constant": 3.854, "hse06_gap_between_levels_at_gamma_ev": 3.785, "failures": [], "structure_from_the_learned_potential": {"cubic_cell_side_angstrom": 10.502, "positions_angstrom": {"Al": [[9.276, 9.328, 2.871], [8.482, 4.839, 2.693], [3.086, 1.365, 1.939], [5.201, 1.82, 3.813], [4.014, 9.58, 8.268]], "N": [[4.395, 1.359, 5.414], [10.188, 5.381, 3.542], [6.693, 0.978, 3.042], [8.511, 7.465, 10.199], [5.575, 7.486, 0.181], [9.767, 10.0, 6.148], [5.506, 9.066, 7.35], [8.844, 3.25, 3.815], [6.141, 6.858, 5.342], [3.799, 2.829, 3.031], [2.666, 2.633, 7.025], [0.898, 10.041, 1.123], [0.636, 3.582, 8.702], [8.37, 3.239, 8.438], [3.801, 7.055, 6.616], [1.442, 1.939, 2.526], [3.844, 0.225, 3.121], [2.541, 4.917, 2.748], [0.33, 8.343, 3.342], [7.401, 4.767, 5.762], [3.076, 8.282, 1.868], [5.958, 2.254, 9.897], [9.504, 7.073, 5.583], [3.01, 1.127, 0.127], [6.107, 3.329, 4.323], [7.785, 9.094, 1.732], [3.078, 8.512, 9.483], [7.642, 0.708, 7.839], [4.273, 4.449, 5.853], [6.918, 4.935, 10.045], [1.811, 8.798, 7.017], [5.636, 8.601, 3.156], [7.917, 8.904, 4.302], [1.279, 3.308, 4.751], [8.686, 5.937, 8.003], [0.192, 7.507, 9.022], [1.046, 10.308, 8.691], [1.756, 0.544, 5.577], [9.886, 4.35, 6.219], [3.486, 3.497, 9.34], [7.713, 3.291, 1.615], [9.326, 0.742, 2.633], [0.145, 1.831, 0.193], [3.113, 6.083, 0.31], [0.762, 6.94, 1.167], [4.936, 4.168, 1.079], [9.61, 4.94, 10.437], [8.131, 8.522, 7.448], [3.308, 9.012, 4.725], [10.38, 1.819, 6.857], [1.812, 6.556, 5.153]], "O": [[6.874, 9.529, 9.696], [5.036, 5.51, 3.522], [1.374, 4.196, 0.715], [2.229, 5.224, 7.546], [4.288, 0.771, 8.431], [5.722, 2.76, 7.326], [6.016, 6.521, 8.027], [7.54, 6.318, 3.018], [7.967, 1.775, 5.634]], "Si": [[4.334, 2.749, 6.399], [6.845, 9.8, 2.983], [2.618, 7.936, 5.794], [6.884, 2.209, 8.368], [4.194, 1.884, 9.613], [3.793, 7.678, 0.342], [6.439, 3.553, 0.508], [3.282, 0.231, 4.827], [8.353, 4.799, 9.22], [0.267, 6.827, 4.325], [2.13, 3.279, 3.265], [1.3, 8.49, 1.884], [1.359, 0.595, 10.191], [4.087, 4.828, 10.218], [6.775, 7.465, 3.903], [10.076, 6.675, 10.49], [0.218, 1.08, 1.78], [0.87, 10.25, 6.857], [4.23, 4.452, 2.607], [8.796, 8.614, 5.823], [8.995, 7.529, 8.522], [7.167, 8.378, 0.33], [5.441, 7.431, 6.784], [0.214, 3.532, 10.341], [5.76, 4.988, 4.986], [1.414, 2.134, 5.983], [5.766, 6.106, 9.565], [1.864, 5.604, 1.354], [6.967, 9.636, 8.077], [3.99, 9.005, 3.143], [3.021, 5.604, 6.179], [7.591, 3.238, 5.038], [8.103, 1.961, 2.686], [1.515, 8.566, 8.725], [8.897, 0.901, 6.611], [2.247, 3.754, 8.207], [10.25, 4.02, 4.566], [8.758, 5.644, 6.334], [9.901, 3.295, 7.579]]}}, "structure_relaxed_by_dft": {"cubic_cell_side_angstrom": 10.489, "positions_angstrom": {"Al": [[9.289, 9.348, 2.917], [8.46, 4.818, 2.74], [3.098, 1.36, 1.942], [5.208, 1.804, 3.816], [3.967, 9.558, 8.243]], "N": [[4.407, 1.332, 5.413], [10.181, 5.365, 3.513], [6.694, 0.981, 3.04], [8.09, 7.349, 10.054], [5.575, 7.584, 0.27], [9.742, 9.969, 6.117], [5.458, 9.066, 7.337], [8.838, 3.232, 3.82], [6.175, 6.845, 5.423], [3.811, 2.816, 3.035], [2.666, 2.602, 7.021], [0.924, 10.037, 1.115], [0.651, 3.533, 8.688], [8.376, 3.195, 8.412], [3.784, 7.032, 6.623], [1.459, 1.956, 2.5], [3.839, 0.197, 3.102], [2.589, 4.908, 2.683], [0.321, 8.306, 3.306], [7.394, 4.733, 5.772], [3.072, 8.215, 1.856], [5.978, 2.215, 9.895], [9.488, 7.055, 5.579], [3.023, 1.167, 0.121], [6.089, 3.352, 4.284], [7.826, 9.159, 1.734], [3.029, 8.507, 9.473], [7.647, 0.708, 7.804], [4.264, 4.43, 5.872], [6.824, 4.876, 9.969], [1.741, 8.743, 7.002], [5.638, 8.579, 3.162], [7.899, 8.89, 4.295], [1.305, 3.316, 4.733], [8.645, 5.917, 7.988], [0.021, 7.643, 9.113], [1.051, 10.33, 8.66], [1.758, 0.522, 5.541], [9.893, 4.345, 6.21], [3.578, 3.497, 9.266], [7.755, 3.287, 1.596], [9.351, 0.745, 2.674], [0.132, 1.827, 0.206], [3.212, 6.055, 0.197], [0.793, 6.925, 1.096], [4.991, 4.166, 1.132], [9.577, 4.924, 10.389], [8.048, 8.514, 7.408], [3.296, 8.97, 4.714], [10.372, 1.801, 6.793], [1.814, 6.52, 5.127]], "O": [[6.793, 9.661, 9.67], [5.033, 5.554, 3.578], [1.424, 4.235, 0.613], [2.2, 5.215, 7.537], [4.289, 0.75, 8.395], [5.724, 2.743, 7.321], [5.875, 6.556, 8.2], [7.516, 6.297, 3.036], [7.928, 1.752, 5.601]], "Si": [[4.332, 2.724, 6.393], [6.848, 9.788, 3.024], [2.602, 7.903, 5.788], [6.887, 2.185, 8.347], [4.237, 1.833, 9.586], [3.796, 7.689, 0.311], [6.473, 3.499, 0.508], [3.289, 0.206, 4.815], [8.323, 4.726, 9.166], [0.268, 6.802, 4.314], [2.143, 3.281, 3.245], [1.304, 8.482, 1.865], [1.366, 0.612, 10.171], [3.967, 4.617, 10.4], [6.74, 7.433, 3.939], [10.074, 6.597, 10.446], [0.234, 1.08, 1.793], [0.855, 10.237, 6.821], [4.28, 4.439, 2.692], [8.768, 8.592, 5.803], [8.886, 7.528, 8.47], [7.09, 8.597, 0.373], [5.412, 7.415, 6.836], [0.22, 3.509, 10.317], [5.761, 4.979, 5.034], [1.433, 2.115, 5.942], [6.429, 6.5, 9.712], [1.919, 5.622, 1.311], [6.91, 9.668, 8.029], [3.984, 8.964, 3.138], [3.008, 5.587, 6.169], [7.567, 3.222, 5.016], [8.117, 1.948, 2.689], [1.461, 8.597, 8.718], [8.885, 0.893, 6.563], [2.252, 3.741, 8.173], [10.251, 4.009, 4.555], [8.747, 5.621, 6.312], [9.913, 3.266, 7.542]]}}, "run_times": ["melt and quench on the learned potential PET-MAD-S 1.6 (with VASP's single points, to correct its pressure), 6 runs (99 to 104 atoms): 5,078 to 7,596 s each on 4 vCPUs (AMD EPYC, Intel Xeon).", "r²SCAN+rVV10 relaxation in VASP, 6 runs (99 to 104 atoms): 167 to 816 s each on 16 vCPUs (AMD EPYC, Intel Xeon).", "r²SCAN response to a field in VASP, 4 runs (99 to 104 atoms): 410 to 792 s each on 16 vCPUs (AMD EPYC, Intel Xeon).", "r²SCAN+rVV10 force constants in VASP, 4 runs (99 to 104 atoms): 323 to 554 s each on 16 vCPUs (AMD EPYC, Intel Xeon).", "r²SCAN+rVV10 elastic constants in VASP, 6 runs (99 to 104 atoms): 454 to 720 s each on 16 vCPUs (AMD EPYC, Intel Xeon).", "HSE06 levels in VASP, 4 runs (99 to 104 atoms): 74 to 134 s each on 16 vCPUs (AMD EPYC, Intel Xeon).", "r²SCAN optical spectrum in VASP, 4 runs (99 to 104 atoms): 276 to 479 s each on 16 vCPUs (AMD EPYC, Intel Xeon)."]}